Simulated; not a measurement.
{"formula": "Rb6UMo4O18", "space_group": "C2/c", "property": "orbital make-up of the electronic states", "method": {"name": "r²SCAN, with Löwdin's projections of the states", "program": "our DFT code", "known_error": "In our tests on 61 crystals, our DFT code and VASP agreed within 0.05 eV on a centre and 1 point on a share nine times in ten, but another choice of orbitals often changes a share by 10 to 60% of itself, and typically moves a centre by 0.1 eV, or by 0.3 for an early metal's d and 0.7 for a metal's p."}, "notes": ["Our DFT code projects the states on free atoms' orbitals, made orthogonal by Löwdin's method, and our own script averages over energy, so counts and shares are approximate.", "A shell's centre is the mean energy of the middle 80% of its filled states, over all its element's atoms, and its marks are the means around their 10% and 90% points. Its count includes its share of the bonds, so a formally empty shell has one too.", "What a shell has below the lowest energy that is counted, as in the 2s bands of N, O and F, is left out, so its count can be short.", "Energies are from the valence-band top, and states are counted down to −12 eV, or −17 for Rb 4p. A shell may have gaps between its marks, so its centre is a mean and needn't be a level. Weight in a distant band can pull a mark far out, and the centre too.", "In reality the 5f states of U are much changed by spin–orbit coupling and by correlation, which are left out, so their figures are only a rough guide.", "The shares of the highest filled and the lowest empty state are means over any states that are degenerate with them. Those within 0.3 eV can differ, since a flatter band nearby can outweigh that state.", "The rest of the states lies in shells that aren't named, such as most elements' outer s, or in no orbital, as between the atoms. Most metals' empty p shells aren't projected on, so their neighbours' counts and shares take in part of that weight.", "The d shell of U is wide enough to take in part of the neighbours' states, so its weight in the filled states can be too high.", "These states are calculated without spin–orbit coupling, which would split Rb 4p.", "The remaining notes are on the crystal's structure and ground state.", "Where empty 5f levels set the gap, that in r²SCAN can be far narrower than a hybrid functional's, and we haven't tested it against measurement.", "With spin–orbit coupling a gap in r²SCAN is usually too narrow, so it needn't be nearer the real one than the gap without."], "caution": "The crystal's structure or ground state is in some doubt; see the notes after the results.", "values": {"filled_shells": {"Rb 4p": {"electrons_per_atom": 6.0, "centre_eV": -8.16, "lower_mark_eV": -8.4, "upper_mark_eV": -7.8}, "U 6d": {"electrons_per_atom": 1.7, "centre_eV": -3.06, "lower_mark_eV": -4.0, "upper_mark_eV": -1.6}, "U 5f": {"electrons_per_atom": 2.6, "centre_eV": -1.54, "lower_mark_eV": -3.1, "upper_mark_eV": -0.1}, "Mo 4d": {"electrons_per_atom": 3.5, "centre_eV": -3.22, "lower_mark_eV": -3.7, "upper_mark_eV": -2.6}, "O 2p": {"electrons_per_atom": 4.8, "centre_eV": -1.62, "lower_mark_eV": -3.5, "upper_mark_eV": -0.3}}, "shares_within_0.3_eV_of_the_valence_band_top_percent": {"O 2p": 92, "U 5f": 4, "the rest": 3}, "shares_within_0.3_eV_of_the_conduction_band_bottom_percent": {"U 5f": 95, "O 2p": 3, "Mo 4d": 1, "the rest": 1}, "shares_of_the_highest_filled_state_percent": {"O 2p": 77, "U 5f": 17, "the rest": 6}, "shares_of_the_lowest_empty_state_percent": {"U 5f": 99}}, "structure": {"cell": {"a": 17.332, "b": 11.522, "c": 13.984, "beta": 127.67}, "sites": [["Rb", "4e", 0, 0.1822, 0.25], ["Rb", "4e", 0, 0.508, 0.25], ["Rb", "8f", 0.1407, 0.1753, 0.8361], ["Rb", "8f", 0.2126, 0.3613, 0.6671], ["U", "4a", 0, 0, 0], ["Mo", "8f", 0.064, 0.3139, 0.0452], ["Mo", "8f", 0.2381, 0.0596, 0.572], ["O", "8f", 0.0039, 0.0394, 0.877], ["O", "8f", 0.0104, 0.3057, 0.8909], ["O", "8f", 0.0168, 0.384, 0.4385], ["O", "8f", 0.0808, 0.1639, 0.101], ["O", "8f", 0.1432, 0.0955, 0.5889], ["O", "8f", 0.1671, 0.3399, 0.3499], ["O", "8f", 0.1769, 0.3839, 0.1241], ["O", "8f", 0.1869, 0.0636, 0.419], ["O", "8f", 0.2157, 0.4189, 0.8747]], "relaxed_in": "r²SCAN", "starting_structure": "a calculated one from the Materials Project"}, "ground_state": {"method": "r²SCAN", "program": "our DFT code", "energy_above_hull_meV_per_atom": 0, "magnetic_order": "none"}, "notes_on_the_results": {"notes": ["The highest energy at which Rb 4p holds most of the states is −7.75 eV, and the next band begins 3.65 eV above that.", "The remaining notes are on the crystal's structure and ground state.", "The ground state's band edges weren't searched for again with spin–orbit coupling, so its gap with that may be too wide."]}, "run_times": {"this_property": ["Our DFT code, r²SCAN single point with density of states (58 atoms, 3×3×3 k-mesh, 7×7×7 k-mesh for the density of states): 9.0 min on 16 vCPUs (AMD EPYC)."]}}